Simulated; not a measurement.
{"formula": "Sr2NiPoO6", "space_group": "C2/m", "property": "relaxed structure and formation energy", "method": {"name": "r²SCAN+U (U = 2.4 eV on Ni)", "program": "our DFT code", "known_error": "On oxides and halides with a U in our tests, it missed measured formation enthalpies by 0.03 eV per atom and volumes by 1% on average."}, "notes": ["DFT took every step of the relaxation. No distortion of lower symmetry was looked for, except any that an order of spins or orbitals brings, so the crystal may be unstable against one.", "The values with spin–orbit coupling rest on a further run, with no atom moved and the spins started along c. All the others leave it out. In our tests on six compounds, our DFT code and VASP differed by 0.01 eV per atom on average in the coupling's effect on the formation energy.", "The hull is built from a list of measured and predicted phases of these elements, in the same method. Most of those were relaxed by a learned potential and then loosely by DFT, which in a few left the potential's cell as it was.", "The energies of the metals with a U, and of O₂, F₂ and Cl₂, each have a shift that is fitted to measured formation enthalpies.", "The density takes Po's mass number as 209.", "A label such as O1 counts that element's sites, in the structure's order.", "Nearly all the compounds of Po from which the hull is built are copies of like elements' compounds, so a missing competing phase is likelier than usual.", "Polonium has no stable isotope, so this crystal is radioactive.", "Its gap is called direct or indirect in the zone of the magnetic cell, which is twice as large as the crystal's primitive cell and folds its bands.", "In our tests on oxides of divalent Mn or Ni, the gap in r²SCAN with a U was mostly too narrow, by up to 1.8 eV.", "r²SCAN+U can choose the wrong magnetic order, or give one to a crystal that really has none."], "caution": "Some of these results are doubtful; see the notes after them.", "values": {"formation_energy_eV_per_atom": -1.991, "energy_above_hull_meV_per_atom": 0, "band_gap_eV": 0.79, "gap_is_direct": true, "least_direct_gap_eV": 0.79, "density_g_per_cm3": 6.78, "volume_Å3_per_atom": 13.21, "magnetic_order": "antiferromagnetic", "kind_of_order_is_decided_in_this_method": true, "net_moment_μB_per_formula_unit": 0.0, "formation_energy_with_spin_orbit_eV_per_atom": -1.919, "band_gap_with_spin_orbit_eV": 0.8, "dimensions_of_bonding": 3, "is_polar": false, "nearest_neighbours_Å": {"Po–O": 2.04, "Ni–O": 2.06, "Sr–O": 2.5}, "neighbours": {"Sr": "11 O at 2.50 to 3.11 Å [1 more O at 3.27 Å]", "Ni": "6 O at 2.06 Å [NiO₆ octahedron]", "Po": "6 O at 2.04 Å [PoO₆ octahedron]", "O1": "1 Po at 2.04 Å, 1 Ni at 2.06 Å (Po–O–Ni 156°) and 3 Sr (1 at 2.50 and 2 at 2.88 Å)", "O2": "1 Po at 2.04 Å, 1 Ni at 2.06 Å (Po–O–Ni 162°) and 4 Sr (1 at 2.61, 1 at 2.62 and 2 at 3.11 Å)"}, "shortest_distances_of_other_pairs_Å": {"Sr–Ni": 3.48, "Sr–Po": 3.48, "Sr–Sr": 4.0}, "lowest_mixture_of_other_formulas": [{"formula": "Sr3PoO6", "space_group": "P-1", "share_of_atoms": 0.559, "formation_energy_eV_per_atom": -2.418, "structure_is_by_analogy": true}, {"formula": "Ni7O8", "space_group": "Fm-3m", "share_of_atoms": 0.176, "formation_energy_eV_per_atom": -1.166, "structure_is_from": "our own calculations"}, {"formula": "SrPo3O8", "space_group": "C2/c", "share_of_atoms": 0.176, "formation_energy_eV_per_atom": -1.483, "structure_is_by_analogy": true}, {"formula": "SrNiO3", "space_group": "Pnma", "share_of_atoms": 0.088, "formation_energy_eV_per_atom": -1.87, "structure_is_from": "our own calculations"}], "energy_above_that_mixture_meV_per_atom": -8}, "structure": {"cell": {"a": 9.896, "b": 5.69, "c": 5.775, "beta": 125.68}, "sites": [["Sr", "4i", 0.2513, 0, 0.7581], ["Ni", "2a", 0, 0, 0], ["Po", "2d", 0, 0.5, 0.5], ["O", "4i", 0.2513, 0, 0.3251], ["O", "8j", 0.0405, 0.2499, 0.788]], "relaxed_in": "r²SCAN+U (U = 2.4 eV on Ni)", "before_relaxation": {"source": "a calculated one, made by putting other elements into a structure from the Materials Project or the Crystallography Open Database, with its cell estimated from like compounds, by learned potentials and a fit to DFT's volumes", "space_group": "C2/m", "cell": {"a": 9.828, "b": 5.66, "c": 5.731, "beta": 125.64}, "sites": [["Sr", "4i", 0.2504, 0, 0.7528], ["Ni", "2a", 0, 0, 0], ["Po", "2d", 0, 0.5, 0.5], ["O", "4i", 0.2589, 0, 0.3129], ["O", "8j", 0.0287, 0.2576, 0.7682]]}}, "notes_on_the_results": {"notes": ["Through its 11 O, Sr shares faces with 4 Sr, 3 Ni and 3 Po, edges with 2 Sr, 1 Ni and 1 Po, and corners with 10 Sr. Through its 6 O, Ni shares faces with 6 Sr, edges with 2 Sr, and corners with 6 Po. Through its 6 O, Po shares faces with 6 Sr, edges with 2 Sr, and corners with 6 Ni.", "The formation energy is relative to fcc Sr (ferromagnetic in r²SCAN, unlike the real metal; the moments lower that metal by about 8 meV per Sr atom), Ni's fitted energy, simple cubic Po and O₂'s fitted energy.", "Another structure of this formula, one built by analogy with a form of Sr₂NiTeO₆, in space group I4/m, lies 2 meV per atom above the crystal, which counts as a tie, and has nearly the same volume.", "The relaxed crystal is itself among the listed phases, one built by analogy with a form of Sr₂NiTeO₆.", "In its magnetic order, a distortion shifts atoms by up to 0.03 Å, which is averaged out in the structure that is given.", "Occupations of the d shells' natural orbitals, out of 1 for each spin, with U = 2.4 eV on Ni: Ni, majority 1.00 × 3, 0.98, 0.97 and minority 1.00 × 2, 0.99, 0.14 × 2.", "Spin–orbit coupling changes the gap by at most a third, and on average narrows the direct gaps by under a third of the least one, so the bands are taken not to be inverted by it."]}, "run_times": {"relaxation_and_ground_state": ["Our DFT code, r²SCAN+U single point, 10 runs (10 atoms): from 14 s (4×4×4 k-mesh, spin-polarised) to 1.8 min (384 k-points, spin-polarised) on 4 vCPUs, summing to 8.2 min.", "Our DFT code, r²SCAN+U single point, 6 runs (20 atoms, spin-polarised): from 10 s (72 k-points, light settings) to 77 s (150 k-points) on 16 vCPUs (Intel Xeon), summing to 2.4 min.", "Our DFT code, r²SCAN+U relaxation, 2 runs (10 atoms, spin-polarised): 82 s (5×5×5 k-mesh, 2 steps) and 1.9 min (4×4×4 k-mesh, 10 steps) on 4 vCPUs (Intel Xeon).", "Our DFT code, r²SCAN+U relaxation, 2 runs: 77 s (10 atoms, 5×5×5 k-mesh, 13 steps) and 7.7 min (20 atoms, 72 k-points, spin-polarised, 12 steps) on 16 vCPUs.", "Our DFT code, r²SCAN+U single point with band energies, 3 runs (20 atoms, spin-polarised): from 39 s (150 k-points, bands at 22 k-points) to 70 s (150 k-points, bands at 260 k-points) on 16 vCPUs, summing to 2.6 min.", "Our DFT code, r²SCAN+U+SOC single point with band energies, 2 runs (20 atoms, 54 k-points): 6.0 min (bands at 15 k-points) and 19 min (with a search for the band edges over many further k-points) on 16 vCPUs (Intel Xeon).", "Together these used 11 vCPU-hours."]}}